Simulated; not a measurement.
{"formula": "PdAgZn2", "space_group": "P2/m", "property": "relaxed structure and formation energy", "method": {"name": "r²SCAN", "program": "dft", "known_error": "On alloys and other crystals with few anions or none in our tests, it missed measured formation enthalpies by 0.05 eV per atom and volumes by 1.5% on average. Its competing phases and elements may have used any of our builds. Put on one zero, their energies agreed within 0.13 meV per atom in nine of ten, but about one magnetic run in fifty ended in another state."}, "notes": ["A learned potential took the relaxation's first steps, and DFT finished it. No distortion of lower symmetry was looked for, except any that an order of spins or orbitals brings, so the crystal may be unstable against one.", "The hull is built from a list of measured and predicted phases of these elements, in the same method. Most of those were relaxed by a learned potential and then loosely by DFT, which in a few left the potential's cell as it was.", "In our tests the cohesive energies of 22 transition metals missed by 0.4 eV per atom on average, and a compound carries its elements' errors in proportion.", "The states at the Fermi level are averaged over about 0.1 eV.", "A label such as Zn1 counts that element's sites, in the structure's order.", "The formation energy is relative to fcc Pd (ferromagnetic in r²SCAN, unlike the real metal; the moments lower that metal by about 10 meV per Pd atom), fcc Ag and hcp Zn."], "values": {"formation_energy_eV_per_atom": -0.301, "energy_above_hull_meV_per_atom": 36, "cohesive_energy_eV_per_atom": 2.78, "band_gap_eV": 0.0, "states_at_fermi_level_per_eV_per_atom": 0.29, "unenhanced_sommerfeld_coefficient_mJ_per_K2_per_mol_of_atoms": 0.68, "density_g_per_cm3": 9.73, "volume_Å3_per_atom": 14.73, "magnetic_order": "none", "dimensions_of_bonding": 3, "is_polar": false, "nearest_neighbours_Å": {"Pd–Zn": 2.61, "Ag–Zn": 2.68}, "neighbours": {"Pd": "8 Zn at 2.61 to 2.68 Å, 4 Pd (2 at 2.95, 1 at 3.07 and 1 at 3.08 Å) and 1 Ag at 3.04 Å", "Ag": "8 Zn at 2.68 to 2.78 Å, 4 Ag (2 at 2.95, 1 at 3.02 and 1 at 3.08 Å) and 1 Pd at 3.04 Å", "Zn1": "6 Pd (2 at 2.62, 2 at 2.67 and 2 at 2.68 Å), 2 Ag at 2.78 Å and 3 Zn (1 at 2.83 and 2 at 2.95 Å)", "Zn2": "2 Pd at 2.61 Å, 6 Ag (2 at 2.68, 2 at 2.69 and 2 at 2.76 Å) and 3 Zn (1 at 2.83 and 2 at 2.95 Å)"}, "lowest_mixture_of_other_formulas": [{"formula": "PdZn3", "space_group": "I4/mmm", "share_of_atoms": 0.5, "formation_energy_eV_per_atom": -0.376, "structure_is_from": "the Materials Project"}, {"formula": "PdZn", "space_group": "P4/mmm", "share_of_atoms": 0.25, "formation_energy_eV_per_atom": -0.596, "structure_is_from": "the Materials Project"}, {"formula": "Ag", "share_of_atoms": 0.25}], "energy_above_that_mixture_meV_per_atom": 36}, "structure": {"cell": {"a": 4.455, "b": 2.952, "c": 8.985, "beta": 94.55}, "sites": [["Pd", "2m", 0.2316, 0, 0.3815], ["Ag", "2m", 0.236, 0, 0.884], ["Zn", "2n", 0.2682, 0.5, 0.623], ["Zn", "2n", 0.2663, 0.5, 0.1438]], "relaxed_in": "r²SCAN", "before_relaxation": {"source": "a calculated one from the Alexandria database", "space_group": "P2/m", "cell": {"a": 4.537, "b": 2.931, "c": 9.23, "beta": 93.88}, "sites": [["Pd", "2m", 0.2324, 0, 0.3847], ["Ag", "2m", 0.2332, 0, 0.8875], ["Zn", "2n", 0.2664, 0.5, 0.6246], ["Zn", "2n", 0.2699, 0.5, 0.1495]]}}, "notes_on_the_results": {"notes": ["Another structure of this formula, one built by analogy with a form of Mg₂PdAg, in space group P4/mmm, lies 4 meV per atom below the crystal, which counts as a tie, and has nearly the same volume.", "No lower state came from starting with parallel spins."]}, "run_times": {"relaxation_and_ground_state": ["The learned potential PET-MAD, first guess at the structure, which DFT may not use (8 atoms): 15 s on 4 vCPUs (Intel Xeon).", "r²SCAN single point, 4 runs (8 atoms): from 11 s to 21 s (both of those: 280 k-points, spin-polarised, light settings) on 4 vCPUs (AMD EPYC), summing to 56 s.", "r²SCAN single point (8 atoms, 704 k-points): 9 s on 16 vCPUs (AMD EPYC).", "r²SCAN relaxation, 2 runs (8 atoms): 15 s (324 k-points, 8 steps) and 19 s (704 k-points, 7 steps) on 16 vCPUs (AMD EPYC).", "r²SCAN single point with band energies (8 atoms, 396 k-points, bands at 482 k-points): 13 s on 16 vCPUs (AMD EPYC).", "Together these used 20 vCPU-minutes."]}}